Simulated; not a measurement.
{"formula": "RhSi", "space_group": "P2_1/c", "property": "an error bar on a formation energy", "method": {"name": "BEEF-vdW's ensemble, starting from the crystal as relaxed in r²SCAN", "program": "VASP 6.6.1", "settings": {"compare": "elements"}, "run_in": "BEEF-vdW", "as_run": ["Energies in BEEF-vdW, by VASP. Each spread is one standard deviation over its ensemble of functionals, with the structures and densities held.", "The crystal was relaxed again in BEEF-vdW, without spin, as its ground state had no moments, and its volume grew by 2.1%."], "by_quantity": ["formation energy: BEEF-vdW, with its ensemble's spread"], "in_general": "The crystal, its elements and competing phases are relaxed in BEEF-vdW, which has an ensemble of variants (Wellendorff et al., 2012). All variants are GGAs with the same dispersion, so their spread misses shared errors. Of our 124 nonmagnetic compounds, 65% had a measured enthalpy within one spread. BEEF-vdW's formation enthalpies averaged 0.18 eV per atom too shallow for insulators, 0.12 for carbides, nitrides and borides, and about right for intermetallics. VASP gives the energies, their parts, forces and stresses, and ASE makes the ensemble's members from the parts. Our own scripts step the structures to their minima, take differences between phases, and work out the members' spread and shares."}, "notes": ["Energies in BEEF-vdW, by VASP. Each spread is one standard deviation over its ensemble of functionals, with the structures and densities held.", "It wasn't set against any competing phase."], "values": {"formation_energy_in_BEEF-vdW_in_eV_per_atom": -0.762, "spread_of_the_formation_energy_over_BEEF-vdW's_ensemble_in_eV_per_atom": 0.202}, "structure": {"cell": {"a": 4.563, "b": 4.567, "c": 5.584, "beta": 114.92}, "sites": [["Rh", "4e", 0.2, 0.1432, 0.3802], ["Si", "4e", 0.2851, 0.646, 0.5555]], "relaxed_in": "r²SCAN", "starting_structure": "a measured one from the Crystallography Open Database"}, "notes_on_the_results": {"notes": ["The crystal was relaxed again in BEEF-vdW, without spin, as its ground state had no moments, and its volume grew by 2.1%.", "Formation energy: −0.762 eV per atom, with a spread of 0.202, from fcc Rh (space group Fm-3m) and Si (space group Fd-3m)."], "on_the_method": {"uncertainty_of_the_calculation": {"formation energy": "0.2 eV per atom"}}}, "run_times": {"this_calculation": ["VASP, BEEF-vdW single point, 2 runs (8 atoms): 25 s (48 k-points, light settings) and 2.5 min (420 k-points) on 16 vCPUs.", "The learned potential PET-OMat, finite-difference Hessian to precondition DFT's relaxation (8 atoms): 12 s on 4 vCPUs (AMD EPYC).", "VASP, BEEF-vdW relaxation (8 atoms, 192 k-points, 4 steps): 5.6 min on 16 vCPUs (AMD EPYC).", "VASP, BEEF-vdW single point with its error ensemble, 3 runs: from 25 s (2 atoms, 8×8×8 k-mesh) to 3.1 min (8 atoms, 420 k-points) on 16 vCPUs (AMD EPYC), summing to 4.0 min.", "Together these used 3.3 vCPU-hours."]}}